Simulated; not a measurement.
{"formula": "CsBaCrF6", "space_group": "Imma", "property": "relaxed structure and formation energy", "method": {"name": "r²SCAN+U (U = 1 eV on Cr)", "program": "dft", "known_error": "On oxides and halides with a U in our tests, it missed measured formation enthalpies by 0.03 eV per atom and volumes by 1% on average. Its competing phases and elements may have used any of our builds. Put on one zero, their energies agreed within 0.13 meV per atom in nine of ten, but about one magnetic run in fifty ended in another state."}, "notes": ["A learned potential took the relaxation's first steps, and DFT finished it. No distortion of lower symmetry was looked for, except any that an order of spins or orbitals brings, so the crystal may be unstable against one.", "The hull is built from a list of measured and predicted phases of these elements, in the same method. Most of those were relaxed by a learned potential and then loosely by DFT, which in a few left the potential's cell as it was.", "The energies of the metals with a U, and of O₂, F₂ and Cl₂, each have a shift that is fitted to measured formation enthalpies.", "In our tests on fluorides of Cr and Co, the method favoured the metal's higher valence by about 0.2 eV per metal atom, which bears on the energy above the hull.", "A label such as F1 counts that element's sites, in the structure's order.", "The formation energy is relative to bcc Cs, bcc Ba, Cr's fitted energy and F₂'s fitted energy.", "In our tests on five chlorides and bromides, the gap in r²SCAN with a U was up to 1.5 eV too narrow. We have tested no fluoride, whose gap may be several eV too narrow.", "r²SCAN+U can choose the wrong magnetic order, or give one to a crystal that really has none."], "caution": "Some of these results are doubtful; see the notes after them.", "values": {"formation_energy_eV_per_atom": -3.459, "energy_above_hull_meV_per_atom": 46, "band_gap_eV": 2.94, "gap_is_direct": true, "least_direct_gap_eV": 2.94, "density_g_per_cm3": 4.28, "volume_Å3_per_atom": 18.79, "magnetic_order": "ferromagnetic", "kind_of_order_is_decided_in_this_method": false, "net_moment_μB_per_formula_unit": 3.0, "dimensions_of_bonding": 3, "is_polar": false, "nearest_neighbours_Å": {"Cr–F": 1.9, "Ba–F": 2.51, "Cs–F": 2.94}, "neighbours": {"Cs": "11 F (9 at 2.94 to 3.35 and 2 at 3.78 Å) [1 more F at 4.21 Å]", "Ba": "8 F (2 at 2.51, 4 at 2.66 and 2 at 2.95 Å)", "Cr": "6 F (4 at 1.90 and 2 at 1.97 Å) [CrF₆ octahedron, angles 87 to 93°]", "F1": "2 Cr at 1.97 Å (145° apart) and 2 Ba at 2.95 Å", "F2": "2 Ba at 2.51 Å (116° apart) and 3 Cs (1 at 2.94 and 2 at 3.78 Å)", "F3": "1 Cr at 1.90 Å, 1 Ba at 2.66 Å and 2 Cs at 3.11 and 3.35 Å"}, "shortest_distances_of_other_pairs_Å": {"Cr–Cr": 3.76, "Ba–Cr": 3.87}, "lowest_mixture_of_other_formulas": [{"formula": "CsBa2Cr2F11", "space_group": "I4/mmm", "share_of_atoms": 0.593, "formation_energy_eV_per_atom": -3.558, "structure_is_from": "the Materials Project"}, {"formula": "Cs2CrF5", "space_group": "P4/mmm", "share_of_atoms": 0.296, "formation_energy_eV_per_atom": -3.122, "structure_is_by_analogy": true}, {"formula": "BaF2", "space_group": "Fm-3m", "share_of_atoms": 0.111, "formation_energy_eV_per_atom": -4.197, "structure_is_from": "the Materials Project"}], "energy_above_that_mixture_meV_per_atom": 41}, "structure": {"cell": {"a": 7.528, "b": 8.55, "c": 10.51}, "sites": [["Cs", "4e", 0, 0.25, 0.5947], ["Ba", "4a", 0, 0, 0], ["Cr", "4c", 0.25, 0.25, 0.25], ["F", "4e", 0, 0.25, 0.194], ["F", "4e", 0, 0.25, 0.874], ["F", "16j", 0.2114, 0.093, 0.3746]], "relaxed_in": "r²SCAN+U (U = 1 eV on Cr)", "before_relaxation": {"source": "a calculated one from the Alexandria database", "space_group": "Imma", "cell": {"a": 7.719, "b": 8.684, "c": 10.677}, "sites": [["Cs", "4e", 0, 0.25, 0.5955], ["Ba", "4a", 0, 0, 0], ["Cr", "4c", 0.25, 0.25, 0.25], ["F", "4e", 0, 0.25, 0.1963], ["F", "4e", 0, 0.25, 0.8737], ["F", "16j", 0.215, 0.0928, 0.3757]]}}, "notes_on_the_results": {"notes": ["The lowest orders that were compared lie within 1 meV per magnetic atom of each other, so in this method the crystal would order only below about 10 K, if at all, unless other pairs of spins couple more strongly.", "Through its 8 F, Ba shares edges with 2 Ba and 4 Cr. Through its 6 F, Cr shares edges with 4 Ba, and corners with 2 Cr (Cr–F–Cr 145°). That count leaves out Cs.", "The crystal lies 46 meV per atom above another structure of this formula, one from our own calculations in space group C2/m. That structure has a formation energy of −3.505 eV per atom and 17.4 Å³ per atom, and is listed with 18 atoms in its primitive cell. On its own mesh of k-points, that structure's gap is 4.2 eV in r²SCAN+U (a full calculation may find another magnetic order, and a gap that differs by about 1 eV).", "The magnetic order is undecided, since the lowest states are too close to rank with confidence.", "The gap depends on the order: in r²SCAN+U and on the same k-points, another state, with opposed spins and no net moment, has a gap that is 0.39 eV wider.", "Occupations of the d shells' natural orbitals, out of 1 for each spin, with U = 1 eV on Cr: Cr, majority 0.98, 0.97 × 2, 0.26, 0.21 and minority 0.21, 0.17, 0.10, 0.08 × 2.", "The band gap is direct, at Γ. Both edges of the gap belong to the majority spin. The valence bands are as high at the zone-boundary point k = (0.5, 0, 0.5), to within 0.01 eV. Here k is in the reciprocal axes of the conventional cell."]}, "run_times": {"relaxation_and_ground_state": ["The learned potential PET-OMat, first guess at the structure, which DFT may not use (18 atoms): 11 s on 4 vCPUs (AMD EPYC).", "r²SCAN+U single point, 5 runs (18 atoms): from 17 s (3×3×3 k-mesh, light settings) to 23 s (32 k-points, spin-polarised, light settings) on 4 vCPUs (Intel Xeon), summing to 95 s.", "r²SCAN+U single point, 7 runs (spin-polarised): from 9 s to 23 s (both of those: 36 atoms, 16 k-points, light settings) on 16 vCPUs, summing to 1.9 min.", "r²SCAN+U relaxation (18 atoms, 3×3×3 k-mesh, spin-polarised, 6 steps): 17 s on 16 vCPUs (Intel Xeon).", "r²SCAN+U single point with band energies, 2 runs (18 atoms, 5×5×5 k-mesh, spin-polarised): 28 s (bands at 19 k-points) and 29 s (bands at 47 k-points) on 16 vCPUs (Intel Xeon).", "Together these used 58 vCPU-minutes."]}}